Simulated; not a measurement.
{"formula": "LiCaVF6", "space_group": "P312", "property": "orbital make-up of the electronic states", "method": {"name": "r²SCAN+U (U = 1 eV on V), with Löwdin's projections of the states", "program": "our DFT code", "known_error": "In our tests on eleven compounds of Cr to Ni, VASP's U, which acts on other orbitals than our DFT code's, gave the d states 1 to 9 points more of the valence edge, in one made the lowest empty state another band's, and moved the d states' centre up by up to 0.4 eV and the anion's p down by up to 0.6 in the five where those were compared, while another choice of orbitals often changes a share by 10 to 60% of itself."}, "notes": ["Our DFT code projects the states on free atoms' orbitals, made orthogonal by Löwdin's method, and our own script averages over energy, so counts and shares are approximate.", "A shell's centre is the mean energy of the middle 80% of its filled states, over all its element's atoms, and its marks are the means around their 10% and 90% points. Its count includes its share of the bonds, so a formally empty shell has one too.", "What a shell has below the lowest energy that is counted, as in the 2s bands of N, O and F, is left out, so its count can be short.", "Energies are from the valence-band top, and states are counted down to −12 eV. A shell may have gaps between its marks, so its centre is a mean and needn't be a level. Weight in a distant band can pull a mark far out, and the centre too.", "The U lowers the filled states of the shell that it acts on and raises the empty ones, so these figures depend on its size.", "The shares of the highest filled and the lowest empty state are means over any states that are degenerate with them. Those within 0.3 eV can differ, since a flatter band nearby can outweigh that state.", "The rest of the states lies in shells that aren't named, such as most elements' outer s, or in no orbital, as between the atoms. Most metals' empty p shells aren't projected on, so their neighbours' counts and shares take in part of that weight.", "The empty d shell of Ca is projected on for the shares, and not for the counts.", "The d shell of Ca is wide enough to take in part of the neighbours' states, so its weight in the filled states can be too high.", "The remaining notes are on the crystal's structure and ground state.", "In our tests on five chlorides and bromides, the gap in r²SCAN with a U was up to 1.5 eV too narrow. We have tested no fluoride, whose gap may be several eV too narrow.", "r²SCAN+U can choose the wrong magnetic order, or give one to a crystal that really has none."], "caution": "The crystal's structure or ground state is in some doubt; see the notes after the results.", "values": {"filled_shells": {"V 3d": {"electrons_per_atom": 2.9, "centre_eV": -2.38, "lower_mark_eV": -5.9, "upper_mark_eV": 0.0}, "F 2p": {"electrons_per_atom": 5.7, "centre_eV": -4.7, "lower_mark_eV": -5.9, "upper_mark_eV": -3.7}}, "shares_within_0.3_eV_of_the_valence_band_top_percent": {"V 3d": 81, "F 2p": 17, "the rest": 2}, "shares_within_0.3_eV_of_the_conduction_band_bottom_percent": {"V 3d": 89, "F 2p": 10, "the rest": 1}, "shares_of_the_highest_filled_state_percent": {"V 3d": 78, "F 2p": 20, "the rest": 1}, "shares_of_the_lowest_empty_state_percent": {"V 3d": 89, "F 2p": 8, "Ca 3d": 1, "the rest": 1}, "other_spins_edge_below_the_valence_band_top_eV": 3.53, "other_spins_edge_above_the_conduction_band_bottom_eV": 1.23, "top_and_bottom_have_opposite_spins": false}, "structure": {"cell": {"a": 5.126, "c": 4.901}, "sites": [["Li", "1a", 0, 0, 0], ["Ca", "1d", "1/3", "2/3", 0.5], ["V", "1e", "2/3", "1/3", 0], ["F", "6l", 0.3447, 0.026, 0.7794]], "relaxed_in": "r²SCAN+U (U = 1 eV on V)", "starting_structure": "a calculated one from the Alexandria database"}, "ground_state": {"method": "r²SCAN+U", "program": "our DFT code", "energy_above_hull_meV_per_atom": 0, "magnetic_order": "ferromagnetic", "kind_of_order_is_decided_in_this_method": false}, "notes_on_the_results": {"notes": ["The remaining notes are on the crystal's structure and ground state.", "The magnetic order is undecided, since the lowest states are too close to rank with confidence.", "The gap depends on the order: in r²SCAN+U and on the same k-points, another state, with opposed spins and no net moment, has a gap that is 0.07 eV wider.", "The electrons with a U may settle in several states, and this is the lowest that a search found in this cell."]}, "run_times": {"this_property": ["Our DFT code, r²SCAN+U single point with density of states, 2 runs (9 atoms, 180 k-points, 2,028-point k-mesh for the density of states, spin-polarised): 36 to 39 s each on 16 vCPUs (Intel Xeon).", "Of these, the runs added for the analysis of the shells (methods run: r²SCAN+U) used 10 vCPU-minutes.", "Of these, the runs added for the analysis of the band edges (methods run: r²SCAN+U) used 9.6 vCPU-minutes.", "A calculation may also rest on runs that weren't added for it."]}}